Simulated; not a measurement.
{"formula": "Nb2RhPd6", "space_group": "C2/m", "property": "orbital make-up of the electronic states", "method": {"name": "r²SCAN, with Löwdin's projections of the states", "program": "our DFT code", "known_error": "In our tests on 61 crystals, our DFT code and VASP agreed within 0.05 eV on a centre and 1 point on a share nine times in ten, but another choice of orbitals often changes a share by 10 to 60% of itself, and typically moves a centre by 0.1 eV, or by 0.3 for an early metal's d and 0.7 for a metal's p."}, "notes": ["Our DFT code projects the states on free atoms' orbitals, made orthogonal by Löwdin's method, and our own script averages over energy, so counts and shares are approximate.", "A shell's centre is the mean energy of the middle 80% of its filled states, over all its element's atoms, and its marks are the means around their 10% and 90% points. Its count includes its share of the bonds, so a formally empty shell has one too.", "Energies are from the Fermi level, and states are counted down to −12 eV, or −17 for Nb 4d. A shell may have gaps between its marks, so its centre is a mean and needn't be a level. Weight in a distant band can pull a mark far out, and the centre too.", "Densities of states are of both spins, and are converged to about 5%, except beside narrow peaks and in dips. Those at the Fermi level are averaged over about 0.1 eV, so beside a steep edge they take in its tail.", "The rest of the states lies in shells that aren't named, such as most elements' outer s, or in no orbital, as between the atoms. Most metals' empty p shells aren't projected on, so their neighbours' counts and shares take in part of that weight."], "values": {"filled_shells": {"Nb 4d": {"electrons_per_atom": 4.0, "centre_eV": -3.13, "lower_mark_eV": -5.4, "upper_mark_eV": -0.5}, "Rh 4d": {"electrons_per_atom": 8.3, "centre_eV": -2.92, "lower_mark_eV": -5.2, "upper_mark_eV": -0.8}, "Pd 4d": {"electrons_per_atom": 9.2, "centre_eV": -3.28, "lower_mark_eV": -5.2, "upper_mark_eV": -1.3}}, "states_at_the_fermi_level_per_eV_per_atom": 0.58, "mean_states_per_eV_per_atom_in_ranges_from_the_fermi_level": {"−1.5 to 0 eV": 0.86, "−0.3 to 0 eV": 0.63, "0 to 0.3 eV": 0.53, "0 to 1.5 eV": 0.68}, "shares_at_the_fermi_level_percent": {"Pd 4d": 37, "Nb 4d": 35, "Rh 4d": 11, "the rest": 17}, "states_at_the_fermi_level_per_eV_per_atom_of_its_element": {"Nb 4d": 0.91, "Rh 4d": 0.56, "Pd 4d": 0.33}}, "structure": {"cell": {"a": 11.984, "b": 3.851, "c": 6.267, "beta": 108.63}, "sites": [["Nb", "4i", 0.442, 0, 0.6866], ["Rh", "2a", 0, 0, 0], ["Pd", "4i", 0.1049, 0, 0.6627], ["Pd", "4i", 0.22, 0, 0.3361], ["Pd", "4i", 0.3346, 0, 0.9997]], "relaxed_in": "r²SCAN", "starting_structure": "a calculated one from the Alexandria database"}, "ground_state": {"method": "r²SCAN", "program": "our DFT code", "energy_above_hull_meV_per_atom": 54, "magnetic_order": "none"}, "notes_on_the_results": {"notes": ["Within 1.5 eV of the Fermi level the density of states, per eV and atom and averaged over about 0.1 eV, is highest (1.39) at the lower end of that range. Within 1.5 eV of the Fermi level it is lowest (0.50) at +0.25 eV."]}, "run_times": {"this_property": ["Our DFT code, r²SCAN single point with density of states (9 atoms, 600 k-points, 3,564-point k-mesh for the density of states): 98 s on 16 vCPUs (Intel Xeon)."]}}